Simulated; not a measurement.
{"formula": "Tl2CdSnBr6", "space_group": "R3", "property": "refractive index and optical absorption", "method": {"name": "r²SCAN+rVV10 by independent particles, moved to HSE06's gap, without excitons, local fields, phonons or spin–orbit coupling", "program": "dft", "known_error": "In our tests on 54 crystals with direct gaps over 1.2 eV, it missed the refractive index measured below the gap by 3% on average, while Abbe numbers were about a quarter too high, and absorption near the edge was often only half the measured."}, "notes": ["The onsets share the error of HSE06's gap. In our tests on 150 semiconductors to which it gave 1 to 4 eV, HSE06 missed the measured gap by 0.3 eV on average, and was up to about 1 eV too narrow in ionic ones.", "In our tests on five halides of Tl or Pb, HSE06's gap with the coupling was 0.4 to 1.0 eV narrower than the measured one.", "Coordinates of k are in the reciprocal axes of the conventional cell.", "The remaining notes are on the crystal's structure and ground state.", "Without spin–orbit coupling, the gap in r²SCAN+rVV10 of a halide of Tl or Pb is typically about 10% too narrow."], "caution": "Some of these results are doubtful; see the notes after them.", "values": {"refractive_index_at_long_wavelengths": 2.21, "electronic_permittivity": 4.86, "refractive_index_at_589_nm": 2.36, "refractive_index_at_589_nm_by_polarisation": {"across c": 2.39, "along c": 2.32}, "birefringence_at_long_wavelengths": 0.059, "birefringence_at_589_nm": 0.072, "abbe_number": null, "onset_of_direct_absorption_at_1_per_μm_eV": 2.95, "onset_above_band_gap_eV": 0.53, "onset_of_direct_absorption_at_10_per_μm_eV": 2.99, "direct_absorption_at_589_nm_per_μm": 0, "efficiency_of_an_ideal_solar_cell_0.5_μm_thick_by_direct_absorption_percent": 4.1}, "structure": {"cell": {"a": 7.866, "c": 18.792}, "sites": [["Tl", "3a", 0, 0, 0], ["Tl", "3a", 0, 0, 0.4986], ["Cd", "3a", 0, 0, 0.7261], ["Sn", "3a", 0, 0, 0.2266], ["Br", "9b", 0.0045, 0.417, 0.4688], ["Br", "9b", 0.0899, 0.7352, 0.3044]], "relaxed_in": "r²SCAN+rVV10", "starting_structure": "a calculated one from the Alexandria database"}, "ground_state": {"method": "r²SCAN+rVV10", "program": "dft", "energy_above_hull_meV_per_atom": 58, "magnetic_order": "none"}, "notes_on_the_results": {"notes": ["Every transition is moved up by 0.46 eV, which makes the least direct gap 2.95 eV, as in HSE06. The band gap in HSE06 is 2.42 eV, and without phonons nothing is absorbed between the two.", "The transition across r²SCAN+rVV10's least direct gap, at the zone-boundary point k = (0.5, 0, 0.5), is allowed: its Kane energy 2|p|²/m is 2.28 eV, as a mean over polarisations (3.0 across c and 0.76 along c).", "Up to 10 eV, the mean ε₂, smoothed by 0.1 eV, has peaks of 4.0 at 3.2 eV, 7.8 at 5.8 eV and 7.7 at 6.4 eV.", "The mean index rises by 0.1728 from 656 to 486 nm, for an Abbe number of 7.9, which doesn't count, since with phonons the crystal would absorb some of that light across its indirect gap.", "Sunlight (AM1.5G) offers 7.2 mA/cm² above the band gap of 2.42 eV, of which a film 500 nm thick on a mirror, with no reflection at its front, absorbs 2.1 by direct transitions. With only the radiative loss of a perfect absorber with that gap, a film's efficiency would be 4.1%. With so indirect a gap a real film also absorbs with a phonon's help, as silicon does, and could be far more efficient.", "Spin–orbit coupling, which is left out, narrows the least direct gap by 0.05 eV, and may move the onsets by as much."]}, "run_times": {"this_property": ["HSE06 single point with band energies, 2 runs (10 atoms, 3×3×3 k-mesh): 36 s (bands at 1 k-point) and 37 s (bands at 3 k-points) on 16 vCPUs (Intel Xeon).", "r²SCAN+rVV10 single point with independent-particle optics (10 atoms, 4×4×4 k-mesh, 109 bands, k·p interpolation between the k-points): 70 s on 4 vCPUs (Intel Xeon).", "r²SCAN+rVV10 single point with independent-particle optics (10 atoms, 4×4×4 k-mesh, 1 k-point for the optics, 21 empty bands): 53 s on 4 vCPUs (Intel Xeon).", "Together these used 28 vCPU-minutes."]}}